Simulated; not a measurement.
{"film": "NiSi", "face": "NiSi(111)", "precursor": "Ni(PF3)4", "co_reactants": ["SiH4"], "about": "A calculated cycle of thermal atomic layer deposition (ALD), in growth on one face of the film itself, so it says nothing of nucleation on another material. Its values are calculated, and use a measurement only where they say so. The precursor and the process may never have been tried, and volatility wasn't calculated. * marks an adsorbed species, (g) a gas and (s) a solid. Formulas show which atoms are joined, and no multiple bonds.", "caveat": "In rev-vdW-DF2's tests of this slab with Cl, CO and an adatom, a finer k-mesh than the energies' moved an energy of adsorption by up to 0.01 eV (0.8%), a wider cell (where the site was the same) by 0.009 eV (0.7%), and more held layers by 0.03 eV (2.3%), where the percentages are of those energies' mean size.", "series": ["Thermal ALD on NiSi(111) with SiH4, in which the metal's precursor changes", "Thermal ALD on NiSi(111) from Ni(PF3)4, in which the co-reactant changes", "Thermal ALD from Ni(PF3)4 and SiH4, in which the film or its face changes"], "conditions": "Ni(PF3)4 at 10 Pa for 2 s, then SiH4 at 100 Pa for 10 s, each followed by 5 s in vacuum.", "method": {"slab": "The slab was cut from the crystal at rev-vdW-DF2's lattice (a = 5.156, b = 3.364, c = 5.600 Å), and is 8.2 Å thick, with its lowest 57% of atoms held and Ni and Si outermost. In rev-vdW-DF2 it had the lowest surface energy, by only 1 to 3%, of 39 endings of 9 low-index faces that aren't polar, each in its smallest cell, at chemical potentials midway between those of the film's equilibria with its two neighbouring solids.", "dft": "Plane-wave PAW DFT in our DFT code. Each adsorbed fragment and each step was calculated alone on a slab about 11 to 14 Å wide. Learned potentials proposed poses and paths, and rev-vdW-DF2 gave the structures and the adsorbates' harmonic vibrations. r²SCAN+rVV10, optB88-vdW and RPBE are single points on those. optB88-vdW is close kin to rev-vdW-DF2, so their agreement shows little. RPBE has no dispersion, and can leave a molecule unbound on those structures, which acts as a false barrier to its landing, so its kinetics means little for bulky precursors.", "network": "The steps were listed by rule: the loss of each ligand, the scissions of small fragments, chosen transfers of H and of ligands, and the ways to volatile products. A step outside that list may be faster. A metal complex or silane that any of our cycles doses is taken only in the pose in which it lands, even where a step makes it on the face. Some have a form that is lower by 0.2 to about 2 eV, so such a step can be far too slow.", "rates": "Harmonic transition-state theory, on the adsorbates' own modes less a saddle's lowest, with those under 50 cm⁻¹ raised to that, and ideal gases with their full entropy. There's no tunnelling, and equivalent paths count once. Diffusion and a molecule's landing in its adsorbed state are assumed to have no barrier. An atom joins or leaves a solid, with no barrier, as a bare adatom. On a flat face a lone one usually lies well above the solid, so the last ligand may leave more easily at a real step or island. A metal atom can also do so with one of the face's O, as at a kink, and in a further run with one halogen. Either can give etching, which may or may not be real. Where DFT's layers of a compound film's own elements, or of Al or Zn, gather into islands, atoms also pass straight between those and the solids, which can speed etching as well as growth, though a step's values are a lone adatom's. Other atoms first have to leave theirs.", "simulation": "Our own mean-field rate equations, with 15 sites a nm² and nothing fitted to measurements, ran from the clean face for up to 100 cycles. Residues can go on building up for thousands, so even a growth that isn't marked as still changing may later fall, or stop. By-products never return, one with a metal, Si or B but no C or H leaves no faster than its vapour pressure in that functional allows (where it isn't also a reactant, and the calculated solids and 100 Pa of O2 can make it up; RPBE's is often many powers of ten above the others', and can give false etching), and the face keeps its structure. In a cycle, residues stay on top and block the face, and a solid that their chemical potentials favour is only noted. The precursor was also run by itself, on the steps that all its cycles on this face share, and once more with its metal's carbides, nitrides, oxides and phosphides free to grow and one atomic layer of the film within reach. Any carbon of its own can also become graphite, with no barrier, in a third such run, and in no other. In those three its own O, and its N except on a nitride, are crowded as its other fragments are. No other solid has a surface of its own, so the model can miss the growth of an oxide that ends a real window. The cycles ended sooner only where they repeated exactly, or were very slow to integrate. Any others are marked as still changing if their deposit varied by over 5% plus 0.005 atoms a nm² in the last 30, unless they swing. A swing's mean can depend on the time steps. The metal and each calculated compound of the film's two elements can grow, with no barrier to nucleation or to mixing, though a bare metal atom reaches a compound only through its pure solid, and one atomic layer of the earlier film can react in each cycle, or in the whole of a reactant's run by itself. Many windows rest on that depth. Si or B that nothing takes up stays adsorbed, so its dose limits itself by assumption. Bare foreign adatoms that are under 1e-20 a site name no solid, unless the face also holds islands of them, or bare carbon chains.", "crowding": "A fragment's binding weakens as in DFT's layers of it, or of one with the same two or more atoms other than H, and steeply beyond the densest, which a small cell can make too sharp for a large ligand. Any other, and NH3, is raised by the layer's spreading pressure times its van der Waals footprint, and if it's volatile by at most its binding. Any attraction in DFT's layers is left out, unless single atoms gather into islands. A gas with a calculated vapour pressure counts as volatile above 1e-4 Pa, a sharp switch that can itself start or stop the growth. Only this cycle's own layers lend their curves, so another cycle on this face may crowd the same fragment differently. A molecule that may lie on top of the layer takes almost no room, so one that evaporates slowly can pile up past a layer. A metal complex's saddle is raised as its reactants are, and any other by the mean of its two sides. There are no hydrogen bonds between unlike species, so NH3 and H2O are hindered too much. In 5678 of our rev-vdW-DF2 calculations of a fragment or a saddle in a layer of another, made after this rule was chosen, the mean rise was 0.52 eV, and 0.80 eV by this rule, whose mean error was 0.50 eV (77% of the rises' mean size). 40% of those layers were of O, CO, Cl or F, and 75% on pure metals. A full layer can jam, since a step's products need their whole size in it, which can give a false lack of growth. Growth can be very sensitive to those sizes: making one residue 7% smaller cut one cycle's a hundredfold, and giving fragments that differ only in H their own sizes, in place of one, moved some onsets by over 200 K, in several functionals alike. The model also assumes that H crowds only H, that bare metal atoms crowd only each other, that a co-reactant's own O, N, halogen, Si, B, Al or Zn species crowd only each other (but for O beside a halide or oxide precursor), and that all the rest crowd each other. In DFT's layers those groups do crowd each other. The assumption stands in for a real layer's defects and for reactions on top of it, so the groups' amounts can add up to more than a real face holds. One further run has a single group."}, "checks_against_measurements": ["This model missed our pass mark against published processes (70% of each outcome right, and temperatures within 50 K, better than guessing their median and 75% in order). So did an earlier version, whose cases guided its changes. It ran at its own doses, on flat faces, and is fitted to no case, but wasn't built blind to any. Growth counted, self-limited or not, at any temperature that the paper tried, unless one foreign solid stayed favoured. The figures are rev-vdW-DF2's. Its new cases are too few for a pass. Of 6 processes that grew the metal, it grew it in 3, but all of those are just old cases with one more dose. In 6 that grew an oxide or a nitride, it grew no metal, but nothing else either. For 7 precursors, its temperatures of decomposition were a mean 219 K from the published ones (42% of the absolute temperature; +162 K with its sign), or 120 K (23%; +40 K) if their carbon can become graphite, against 85 K for guessing their median. Many of the published ones are only upper bounds, and one is disputed. On the old cases, which are no test of the changes, it grew the metal in 19 of the 24 that did (RPBE in 4, and rev-vdW-DF2 in 2 if every adsorbate crowds every other), and wrongly in 3 of the 11 that didn't. It was off by 78 K (16%; +58 K) in 18 lowest reported temperatures of growth, against 47 K for guessing, and by 267 K (50%; +255 K) in 8 of decomposition, or 126 K (24%; +37 K) with graphite, against 86 K. Temperatures outside 50 to 650 °C count as those ends, and without graphite 9 of the 15 precursors didn't decompose below 650 °C. Most of the processes that grew the metal burn the ligands of Ru, Rh or Ir, and none confirms the model's growth from a chloride, or of a silicide or an aluminide.", "Against the tabulated enthalpies of 26 whole reactions of 12 precursors (halides, carbonyls and RuO₄), for each molecule of precursor, the mean absolute error was 1.57 eV (47% of the mean size) in rev-vdW-DF2, 1.59 (47%) in r²SCAN+rVV10, 1.94 (57%) in optB88-vdW and 1.76 (52%) in RPBE. Every one was too far uphill in every method, so the methods' spread doesn't show this error. VASP repeated three of them in all but RPBE, and was a further 0.05 to 0.36 eV uphill (2% to 13% of the error). In rev-vdW-DF2, 93 differences between them of over 0.3 eV (5.1 on average) were 15% off, and 95% had the right sign. So rev-vdW-DF2 missed our pass mark (0.5 eV and 15%). For 3 that burn two precursors' ligands, the mean absolute error was 5.53 eV (8.9% of the mean size) in rev-vdW-DF2, 4.46 (7.1%) in r²SCAN+rVV10, 5.67 (9.1%) in optB88-vdW and 4.88 (7.8%) in RPBE. So rev-vdW-DF2 missed our pass mark (the same).", "Against 15 barriers of small molecules on Ru, Rh, Ir and NiAl, derived from measurements (three are those of functionals that match molecular beams, one of them RPBE), the mean absolute error was 0.41 eV (46% of the mean size) in rev-vdW-DF2, 0.50 (55%) in r²SCAN+rVV10, 0.35 (39%) in optB88-vdW and 0.16 (18%) in RPBE. On average rev-vdW-DF2 put the 7 from the gas 0.56 eV (77%) too low, the 5 splittings on the surface 0.29 eV (31%) too low and the 3 recombinations 0.28 eV (22%) too high. In rev-vdW-DF2, 29 differences between them of over 0.2 eV (0.87 on average) were 58% off, and 86% had the right sign. So rev-vdW-DF2 missed our pass mark (0.2 eV and 25%, with differences under 50% off and 85% right in sign). RPBE met it. Trends between faces are barely tested. No measured case had a halogen, a precursor or a large ligand, or was on Mo or a silicide.", "Against 9 binding energies of H, O and small molecules on Ru, Rh and Ir, derived from measurements, the mean absolute error was 0.33 eV (29% of the mean size) in rev-vdW-DF2, 0.49 (43%) in r²SCAN+rVV10, 0.33 (29%) in optB88-vdW and 0.29 (25%) in RPBE. In rev-vdW-DF2, all of them were too strong. RPBE's error is mostly that of NH₃ and two alkanes, which it binds too weakly or not at all. In rev-vdW-DF2, 7 differences between them of over 0.2 eV (0.61 on average) were 25% off, and 100% had the right sign. So rev-vdW-DF2 missed our pass mark (0.2 eV and 25%, with differences under 50% off and 85% right in sign). Trends between faces are barely tested. No measured case had a halogen, a precursor or a large ligand, or was on Mo or a compound."], "this_network": {"fragments": 32, "steps": {"with a saddle": 30, "with no saddle on their lowest proposed path": 2, "with an estimated top": 1, "dropped, since a fragment of theirs falls apart by itself": 1}, "layers": 9}, "how_steps_are_given": "Each functional's list is the reaction energy and the barrier (electronic, in eV), and log10 of the rate constant per second at 200, 300 and 400 °C. All are for the bare face, and count from reactants that lie apart, so crowding changes them. A rate is the constant times each reactant's coverage, and a landing's is for one site at its dose's pressure. The bonds and the prefactor are rev-vdW-DF2's, and the prefactor goes with the electronic barrier at 300 °C. The lists of fastest steps rank only scissions, chosen transfers and desorption, and not additions or most other reverse steps, which may be faster.", "cycle": {"simulation": "rev-vdW-DF2's at 400 °C", "outcome": "no growth of NiSi", "route": "A closed route for one unit of film, which doesn't run at any useful rate. It's pieced together from the commonest steps in any of that simulation's cycles, with a preference for taking up a co-reactant and for ordinary by-products.", "net": {"reaction": "Ni(PF3)4(g) + SiH4(g) → NiSi(s) + 4 PF3(g) + 2 H2(g)", "electronic energy, and free energy at 200, 300 and 400 °C with each gas at 1 bar, in eV": {"rev-vdW-DF2": [0.7, -2.38, -2.95, -3.52], "r²SCAN+rVV10": [1.5, -1.58, -2.15, -2.72], "optB88-vdW": [0.86, -2.22, -2.79, -3.36], "RPBE": [0.52, -2.56, -3.13, -3.7]}, "agreement": "The functionals agree on the sign at 300 °C, where they differ by up to 0.98 eV, or 36% of its mean size.", "by_other_methods": {"about": "Enthalpy at 298 K, partly from measurement. The gases and the solid's free atoms are in each method, in Gaussians, with rev-vdW-DF2's vibrations. The atoms condense by their elements' measured enthalpies of sublimation (CRC Handbook, 2000), and a compound forms from its elements in rev-vdW-DF2. It has no spin–orbit coupling, whose lowering of a heavy atom would put deposition further downhill. No rate or simulation uses it. Against the tabulated enthalpies of 12 reductions of gaseous halides and oxides by H₂, the mean absolute error was 0.46 eV (20% of the mean size) in ωB97M-V, 0.55 (23%) in ωB97M(2) and 0.35 (15%) in CCSD(T). So ωB97M-V missed our pass mark (0.5 eV and 15%). On the 26 reactions by which the slabs' methods were checked, the mean absolute error was 0.72 eV (21% of the mean size) in ωB97M-V, 0.85 (25%) in ωB97M(2) and 0.32 (9.4%) in CCSD(T). On the 3 that burn ligands, the mean absolute error was 1.68 eV (2.7% of the mean size) in ωB97M-V, 1.68 (2.7%) in ωB97M(2) and 0.32 (2.1%) in CCSD(T) (on the 1 that gave a value). No scored case had Rh or Ir. The double hybrid ωB97M(2) can break down on Ni and Co complexes: it gives 4.0 eV for Ni(CO)4 → Ni + 4 CO, over twice CCSD(T)'s 1.9. No scored case had Co.", "enthalpy_at_25_°C_eV": {"CCSD(T)": 0.56, "ωB97M-V": -0.16, "ωB97M(2)": 2.54}}}, "doses": [{"dose": "Ni(PF3)4", "sum": "Ni(PF3)4(g) + Si* → NiSi(s) + 4 PF3(g)", "steps": [{"step": "Ni(PF3)4(g) → Ni(PF3)4*", "rev-vdW-DF2": [-0.53, 0.0, 3.6, 3.6, 3.4], "r²SCAN+rVV10": [-0.63, 0.0, 3.6, 3.6, 3.5], "optB88-vdW": [-0.73, 0.0, 3.6, 3.6, 3.5], "RPBE": [0.25, 0.25, -3.7, -3.0, -2.5]}, {"step": "Ni(PF3)4* → Ni(PF3)3* + PF3*", "rev-vdW-DF2": [-1.17, 0.93, 1.8, 3.5, 4.6], "r²SCAN+rVV10": [-1.38, 0.93, 1.8, 3.5, 4.7], "optB88-vdW": [-1.05, 0.91, 1.9, 3.6, 4.8], "RPBE": [-0.45, 1.56, -5.0, -2.1, -0.1], "bonds_at_the_saddle": "Ni–P 2.29 Å", "log10_prefactor": 11.6}, {"step": "Ni(PF3)3* → Ni(PF3)2* + PF3*", "rev-vdW-DF2": [-0.6, 0.45, 7.2, 8.1, 8.7], "r²SCAN+rVV10": [-0.86, 0.4, 7.8, 8.6, 9.1], "optB88-vdW": [-0.46, 0.52, 6.5, 7.5, 8.2], "RPBE": [-0.45, 0.71, 4.5, 5.8, 6.7], "bonds_at_the_saddle": "Ni–P 3.79 Å", "log10_prefactor": 12.1}, {"step": "Ni(PF3)2* → Ni(PF3)* + PF3*", "rev-vdW-DF2": [-0.47, 0.39, 8.8, 9.5, 10.0], "r²SCAN+rVV10": [-0.45, 0.61, 6.5, 7.6, 8.4], "optB88-vdW": [-0.41, 0.38, 9.0, 9.7, 10.2], "RPBE": [-0.53, 0.44, 8.3, 9.1, 9.6], "bonds_at_the_saddle": "Ni–P 2.54 Å", "log10_prefactor": 13.0}, {"step": "Ni(PF3)* → Ni* + PF3*", "rev-vdW-DF2": [0.82, 0.94, 2.6, 4.3, 5.6], "r²SCAN+rVV10": [0.88, 1.02, 1.7, 3.6, 4.9], "optB88-vdW": [0.83, 0.95, 2.4, 4.2, 5.4], "RPBE": [0.87, 1.04, 1.5, 3.4, 4.8], "bonds_at_the_saddle": "Ni–P 2.26 Å", "log10_prefactor": 12.6}, {"step": "PF3* → PF3(g)", "times": "4", "rev-vdW-DF2": [0.84, 0.84, 8.5, 9.8, 10.7], "r²SCAN+rVV10": [1.15, 1.15, 5.2, 7.1, 8.4], "optB88-vdW": [0.81, 0.81, 8.8, 10.1, 10.9], "RPBE": [0.3, 0.3, 13.0, 13.1, 13.1], "log10_prefactor": 17.2}, {"step": "Ni* → Ni(s)", "reaction_energy_eV": {"rev-vdW-DF2": 0.51, "r²SCAN+rVV10": 0.51, "optB88-vdW": 0.49, "RPBE": 0.59}}, {"step": "Ni(s) + Si* → NiSi(s)", "reaction_energy_eV": {"rev-vdW-DF2": -0.52, "r²SCAN+rVV10": -0.36, "optB88-vdW": -0.51, "RPBE": -0.45}}]}, {"dose": "SiH4", "sum": "SiH4(g) → 2 H2(g) + Si*", "steps": [{"step": "SiH4(g) → SiH4*", "rev-vdW-DF2": [-0.27, 0.0, 5.2, 5.1, 5.1], "r²SCAN+rVV10": [-0.28, 0.0, 5.2, 5.1, 5.1], "optB88-vdW": [-0.31, 0.0, 5.2, 5.1, 5.1], "RPBE": [0.13, 0.13, 2.6, 3.0, 3.4]}, {"step": "SiH4* → SiH3* + H*", "rev-vdW-DF2": [-1.21, 0.2, 9.3, 9.7, 9.9], "r²SCAN+rVV10": [-1.43, 0.15, 9.8, 10.1, 10.3], "optB88-vdW": [-1.19, 0.25, 8.8, 9.2, 9.5], "RPBE": [-1.19, 0.25, 8.8, 9.2, 9.5], "bonds_at_the_saddle": "Si–H 1.55 Å", "log10_prefactor": 11.4}, {"step": "SiH3* → SiH2* + H*", "rev-vdW-DF2": [-0.44, 0.41, 8.4, 9.1, 9.5], "r²SCAN+rVV10": [-0.56, 0.31, 9.4, 9.9, 10.3], "optB88-vdW": [-0.39, 0.54, 7.0, 7.9, 8.6], "RPBE": [-0.4, 0.5, 7.4, 8.2, 8.8], "bonds_at_the_saddle": "Si–H 2.18 Å", "log10_prefactor": 12.6}, {"step": "SiH2* → SiH* + H*", "rev-vdW-DF2": [-0.92, 0.3, 9.6, 10.0, 10.4], "r²SCAN+rVV10": [-1.16, 0.25, 10.1, 10.5, 10.8], "optB88-vdW": [-0.81, 0.41, 8.3, 9.0, 9.5], "RPBE": [-0.87, 0.34, 9.1, 9.6, 10.0], "bonds_at_the_saddle": "Si–H 1.81 Å", "log10_prefactor": 12.7}, {"step": "SiH* → Si* + H*", "rev-vdW-DF2": [-0.28, 0.56, 7.5, 8.5, 9.2], "r²SCAN+rVV10": [-0.32, 0.56, 7.5, 8.5, 9.2], "optB88-vdW": [-0.27, 0.62, 6.9, 8.0, 8.8], "RPBE": [-0.26, 0.6, 7.1, 8.2, 8.9], "bonds_at_the_saddle": "Si–H 2.02 Å", "log10_prefactor": 13.5}, {"step": "2 H* → H2*", "times": "2", "rev-vdW-DF2": [1.15, 1.33, -0.4, 2.0, 3.7], "r²SCAN+rVV10": [1.43, 1.52, -2.3, 0.4, 2.3], "optB88-vdW": [1.15, 1.39, -1.0, 1.5, 3.2], "RPBE": [1.08, 1.35, -0.6, 1.8, 3.5], "bonds_at_the_saddle": "H–H 0.88 Å", "log10_prefactor": 13.7}, {"step": "H2* → H2(g)", "times": "2", "rev-vdW-DF2": [0.07, 0.07, 10.9, 10.9, 10.8], "r²SCAN+rVV10": [0.06, 0.06, 11.0, 11.0, 10.9], "optB88-vdW": [0.08, 0.08, 10.7, 10.7, 10.7], "RPBE": [-0.02, 0.0, 11.8, 11.6, 11.4], "log10_prefactor": 11.5}]}]}, "competing_reactions": {"fastest_steps_of_each_reactant_and_ligand": {"Ni(PF3)4*": [{"step": "Ni(PF3)4* → Ni(PF3)4(g)", "rev-vdW-DF2": [0.53, 0.53, 12.0, 12.8, 13.1], "r²SCAN+rVV10": [0.63, 0.63, 10.9, 11.9, 12.5], "optB88-vdW": [0.73, 0.73, 9.8, 11.0, 11.8], "RPBE": [-0.25, 0.0, 13.0, 13.1, 13.1], "log10_prefactor": 17.4}, {"step": "Ni(PF3)4* → Ni(PF3)3* + PF3*", "values": "as above"}], "SiH4*": [{"step": "SiH4* → SiH4(g)", "rev-vdW-DF2": [0.27, 0.27, 11.3, 11.6, 11.8], "r²SCAN+rVV10": [0.28, 0.28, 11.2, 11.5, 11.7], "optB88-vdW": [0.31, 0.31, 10.9, 11.3, 11.5], "RPBE": [-0.13, 0.0, 13.0, 13.1, 13.1], "log10_prefactor": 14.0}, {"step": "SiH4* → SiH3* + H*", "values": "as above"}], "PF3*": [{"step": "PF3* → PF3(g)", "values": "as above"}, {"step": "PF3* → PF2* + F*", "rev-vdW-DF2": [-1.1, 0.68, 5.7, 6.9, 7.8], "r²SCAN+rVV10": [-1.18, 0.76, 4.9, 6.2, 7.2], "optB88-vdW": [-1.13, 0.7, 5.5, 6.8, 7.7], "RPBE": [-1.11, 0.76, 4.9, 6.3, 7.2], "bonds_at_the_saddle": "P–F 1.96 Å", "log10_prefactor": 12.9}]}, "the_precursor_alone": {"about": "One dose and purge of the precursor on the clean face at 400 °C, in rev-vdW-DF2's simulation.", "gases_given_off_less_taken_up_per_nm2": {}, "left_on_each_nm2": {"Si*": 2.6, "Ni*": 1.2}}, "by_thermodynamics": {"about": "Each reactant's most favourable overall reaction by itself or with the film, whatever its rate, among the calculated solids and this network's gases, by rev-vdW-DF2's free energy at 300 °C.", "Ni(PF3)4": {"reaction": "3 NiSi(s) + Ni(PF3)4(g) → 2/3 Ni5P4(s) + 2/3 NiP2(s) + 3 SiF4(g)", "electronic energy, and free energy at 200, 300 and 400 °C with each gas at 1 bar, in eV": {"rev-vdW-DF2": [-8.94, -10.24, -10.48, -10.72], "r²SCAN+rVV10": [-9.4, -10.7, -10.94, -11.18], "optB88-vdW": [-9.22, -10.51, -10.76, -10.99], "RPBE": [-8.33, -9.62, -9.87, -10.1]}, "agreement": "The functionals agree on the sign at 300 °C, where they differ by up to 1.07 eV, or 10% of its mean size."}, "SiH4": {"reaction": "NiSi(s) + SiH4(g) → NiSi2(s) + 2 H2(g)", "electronic energy, and free energy at 200, 300 and 400 °C with each gas at 1 bar, in eV": {"rev-vdW-DF2": [-0.23, -0.75, -0.85, -0.95], "r²SCAN+rVV10": [-0.29, -0.81, -0.91, -1.01], "optB88-vdW": [-0.08, -0.61, -0.7, -0.8], "RPBE": [-0.02, -0.54, -0.64, -0.74]}, "agreement": "The functionals agree on the sign at 300 °C, where they differ by up to 0.27 eV, or 35% of its mean size."}}, "decomposition_in_the_gas": {"method": "Single points in Gaussian bases in our DFT code, on PBE0-D3(BJ) structures, for the single steps that a search with the learned potential OrbMol-v2 found likeliest. Saddles have transition-state theory's rates, and bonds that break without one a ceiling, from rejoining at every collision. The rates are for 10 Pa of the vapour in 100 Pa of N2, and are forward ones alone, so less is lost where the products rejoin. Surfaces, chains and routes of several steps aren't counted, and can be far faster. Against 5 measured rates of silanes' and aluminium alkyls' eliminations at high pressure, the rates were off by a mean factor of 18.1 in ωB97M-V, 19.8 in PBE0-D3(BJ) and 86.0 in r²SCAN-D4. As free-energy barriers, in ωB97M-V, 8 differences between them of over 0.2 eV (0.68 on average) were 29% off, and 100% had the right sign. So ωB97M-V missed our pass mark (tenfold, with differences under 50% off and 85% right in sign). No transition metal's rate was checked, nor the slowing at low pressure. These rates aren't in the simulation.", "Ni(PF3)4": {"fastest_at_400_°C": "Ni(PF3)4 → Ni(PF3)3 + PF3", "log10 of a ceiling on the calculated channels' forward rate per second at 200, 300 and 400 °C": {"ωB97M-V": [4.4, 6.3, 6.7], "PBE0-D3(BJ)": [3.4, 6.0, 6.6], "r²SCAN-D4": [0.8, 4.1, 6.1], "ωB97M(2)": [-0.8, 2.8, 5.3], "CCSD(T)": [2.4, 5.4, 6.5]}}, "SiH4": {"fastest_at_400_°C": "SiH4 → SiH2 + H2", "doubts": ["This molecule is one of the check's. At 837 °C and high pressure, ωB97M-V's rate for single molecules is 7.4 times too slow."], "log10 of the calculated channels' forward rate per second at 200, 300 and 400 °C": {"ωB97M-V": [-13.9, -9.4, -6.3], "PBE0-D3(BJ)": [-14.8, -10.2, -6.9], "r²SCAN-D4": [-15.2, -10.5, -7.2], "ωB97M(2)": [-14.9, -10.2, -7.0], "CCSD(T)": [-14.4, -9.8, -6.7]}}}}, "simulated_growth": {"about": "Simulated every 25 °C. Growth is the metal's atoms a nm² in the last cycle, and counts from 0.15. It's unlimited, as in chemical vapour deposition, if it's over 30 or if a dose of the precursor by itself still deposits over a quarter as much after 200 to 1,900 s of it, on the shared steps, which lack any traps or routes that this cycle's add. That deposit may then still be changing, by tenfold or more. What one reactant deposits otherwise is named at about that share, and etching is a net loss of the metal. Such rates assume an endless supply of gas. Self-limited growth needn't be saturated, since the cycle may clear the residues that stop a reactant by itself. A window is where growth is self-limited, the metal's share of the deposit is within 9 at.% of the film's, the precursor doesn't go on depositing with its residues, and no foreign solid is named. One is named only if it's favoured at the end of every dose (in unlimited growth, of the precursor's), among the elements and the incomplete set of compounds, nearly all binary, that were calculated. The face also has to hold over one atom a nm² of each of its foreign elements, even if only in whole ligands, so a solid may be favoured within a window too. Of several, the one that gains most for each of its atoms is named, though another may be more stable. All four functionals put every checked deposition from a halide, a carbonyl or RuO4 too far uphill, by about half of its enthalpy's mean size, so a lack of growth, or etching, may be false even where they agree.", "rev-vdW-DF2": {"outcomes": {"50 to 650 °C": "no growth of NiSi"}, "°C": [100, 150, 200, 250, 300, 350, 400], "Ni in a cycle": [0, 0, 0, 0, 0, 0, 0], "Si in a cycle": [0, 0, 0, 0, 0, 0, 0], "Ni from the precursor alone": [0, 0, 0, 0, 0, 0, 0], "still_changing_in_the_last_cycle": "75 °C", "at_400_°C_where_the_cycles_give_no_growth": {"left_on_each_nm2": {"Si*": 13}, "most_limiting_step": "Ni(PF3)4* → Ni(PF3)3* + PF3*, in the dose and purge of Ni(PF3)4. Its barrier on the bare face is 0.93 eV. Made ten times faster both ways, it raises the growth a few cycles later from 0.00023 to 0.0023, the most of 11 tried that pile up no residue. Over the last 20 of 200 more cycles the mean growth is 0.0023 with that haste, and 0.00023 without."}}, "r²SCAN+rVV10": {"outcomes": {"50 to 650 °C": "no growth of NiSi"}, "°C": [100, 150, 200, 250, 300, 350, 400], "Ni in a cycle": [0, 0, 0, 0, 0, 0, 0], "Si in a cycle": [0, 0, 0, 0, 0, 0, 0], "Ni from the precursor alone": [0, 0, 0, 0, 0, 0, 0], "at_400_°C_where_the_cycles_give_no_growth": {"left_on_each_nm2": {"Si*": 13, "F*": 0.08}, "most_limiting_step": "Ni(PF3)4* → Ni(PF3)3* + PF3*, in the dose and purge of Ni(PF3)4. Its barrier on the bare face is 0.93 eV. Made ten times faster both ways, it raises the growth a few cycles later from 0.0012 to 0.012, the most of 14 tried that pile up no residue. Over the last 20 of 200 more cycles the mean growth is 0.0087 with that haste, and 0.0012 without."}}, "optB88-vdW": {"outcomes": {"50 to 650 °C": "no growth of NiSi"}, "°C": [100, 150, 200, 250, 300, 350, 400], "Ni in a cycle": [0, 0, 0, 0, 0, 0.0069, 0.01], "Si in a cycle": [0, 0, 0, 0.0056, 0.0091, 0.014, 0.02], "Ni from the precursor alone": [0, 0, 0, 0, 0, 0.0054, 0.008], "still_changing_in_the_last_cycle": "100 to 125 °C", "at_400_°C_where_the_cycles_give_no_growth": {"left_on_each_nm2": {"Si*": 13}, "most_limiting_step": "Ni(PF3)4* → Ni(PF3)3* + PF3*, in the dose and purge of Ni(PF3)4. Its barrier on the bare face is 0.91 eV. Made ten times faster both ways, it raises the growth a few cycles later from 0.01 to 0.1, the most of 10 tried that pile up no residue. Over the last 20 of 200 more cycles the mean growth is 0.098 with that haste, and 0.01 without."}}, "RPBE": {"outcomes": {"50 to 650 °C": "no growth of NiSi"}, "°C": [100, 150, 200, 250, 300, 350, 400], "Ni in a cycle": [0, 0, 0.0088, 0, 0, 0, 0], "Si in a cycle": [0, 0.0063, 0.011, 0.012, 0.044, 0, 0], "Ni from the precursor alone": [0, 0, 0, 0, 0, 0, 0], "still_changing_in_the_last_cycle": "200 to 225 and 325 °C", "at_400_°C_where_the_cycles_give_no_growth": {"left_on_each_nm2": {"Si*": 13}}}, "rev-vdW-DF2, if every adsorbate crowds every other": {"50 to 650 °C": "no growth of NiSi"}}, "one_simulated_cycle": {"about": "Cycle 100 of rev-vdW-DF2's simulation at 400 °C, on each nm². Only the largest amounts are given.", "doses": [{"dose": "Ni(PF3)4", "gases_given_off_less_taken_up": {}, "left_after_its_purge": {"Si*": 13}, "change_in_solids": {}}, {"dose": "SiH4", "gases_given_off_less_taken_up": {}, "left_after_its_purge": {"Si*": 13}, "change_in_solids": {}}]}, "simulated_window_up_to_400_°C": {"rev-vdW-DF2": "none", "r²SCAN+rVV10": "none", "optB88-vdW": "none", "RPBE": "none", "agreement": "No functional has one.", "rev-vdW-DF2, if every adsorbate crowds every other": "none"}}